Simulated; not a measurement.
{"formula": "Zr4CuO2", "space_group": "Cmcm", "property": "Bader charges", "method": {"name": "r²SCAN, with Bader's analysis of the density", "program": "our DFT code", "known_error": "In our tests on over 100 crystals, our DFT code's and VASP's mean charges of an element differed by 0.01 e in the median, and by about 0.3 e at most, in perchlorates, where our DFT code's match a calculation with all the electrons."}, "notes": ["Sites are numbered by element in the order of the structure's list, and are given only where an element's atoms differ by 0.05 e or more.", "A Bader charge is not an oxidation state: in a salt it's usually smaller, and in an alloy it also counts how the atoms share the space.", "Our own script averages the atoms' charges, and gives any maximum of the density on a bond between two like atoms of a non-metal or metalloid to those atoms.", "Electrons between the atoms, as in an electride, count as an atom's unless the density has a maximum there.", "The remaining notes are on the crystal's structure and ground state.", "r²SCAN binds monovalent Cu in oxides too weakly against divalent Cu and the metal, by about 0.1 eV for each Cu atom in our test against measurement. So it makes Cu₂O unstable against CuO and Cu, though the real one is stable."], "values": {"mean_charges_e": {"Zr": 1.22, "Cu": -1.82, "O": -1.52}, "charges_of_unlike_sites_e": {"Zr1": 1.44, "Zr2": 1.09, "Zr3": 1.17}, "mean_basin_volumes_Å3": {"Zr": 15.8, "Cu": 21.4, "O": 10.8}}, "structure": {"cell": {"a": 3.395, "b": 11.008, "c": 11.356}, "sites": [["Zr", "4a", 0, 0, 0], ["Zr", "4c", 0, 0.4328, 0.25], ["Zr", "8f", 0, 0.2627, 0.6076], ["Cu", "4c", 0, 0.1177, 0.25], ["O", "8f", 0, 0.3752, 0.0635]], "relaxed_in": "r²SCAN", "starting_structure": "a calculated one from the Alexandria database"}, "ground_state": {"method": "r²SCAN", "program": "our DFT code", "energy_above_hull_meV_per_atom": 52, "magnetic_order": "none"}, "run_times": {"this_property": ["Our DFT code, r²SCAN single point with Bader charges (14 atoms, 450 k-points): 20 s on 16 vCPUs (AMD EPYC)."]}}